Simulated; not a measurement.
{"formula": "MnAlP", "space_group": "Pnma", "property": "relaxed structure and formation energy", "method": {"name": "r²SCAN", "program": "dft", "known_error": "On magnetic metals in our tests, it missed measured formation enthalpies by 0.08 eV per atom and volumes by 2% on average. Its competing phases and elements may have used any of our builds. Put on one zero, their energies agreed within 0.13 meV per atom in nine of ten, but about one magnetic run in fifty ended in another state."}, "notes": ["A learned potential took the relaxation's first steps, and DFT finished it. No distortion of lower symmetry was looked for, except any that an order of spins or orbitals brings, so the crystal may be unstable against one.", "The hull is built from a list of measured and predicted phases of these elements, in the same method. Most of those were relaxed by a learned potential and then loosely by DFT, which in a few left the potential's cell as it was.", "In our tests the cohesive energies of 22 transition metals missed by 0.4 eV per atom on average, and a compound carries its elements' errors in proportion.", "The states at the Fermi level are averaged over about 0.1 eV.", "Our list of phases has no other structure of this formula, so none was compared.", "r²SCAN can give a metal moments that are too large, or that the real one lacks, and can choose the wrong order."], "caution": "Some of these results are doubtful; see the notes after them.", "structure": {"cell": {"a": 6.265, "b": 3.34, "c": 7.53}, "sites": [["Mn", "4c", 0.1681, 0.25, 0.0751], ["Al", "4c", -0.0055, 0.25, 0.6543], ["P", "4c", 0.3128, 0.25, 0.3584]], "relaxed_in": "r²SCAN", "before_relaxation": {"source": "a calculated one from the Alexandria database", "space_group": "Pnma", "cell": {"a": 6.076, "b": 3.746, "c": 6.64}, "sites": [["Mn", "4c", 0.1642, 0.25, 0.0338], ["Al", "4c", 0.024, 0.25, 0.6552], ["P", "4c", 0.3053, 0.25, 0.3526]]}}, "values": {"formation_energy_eV_per_atom": -0.371, "energy_above_hull_meV_per_atom": 217, "cohesive_energy_eV_per_atom": 3.77, "band_gap_eV": 0.0, "states_at_fermi_level_per_eV_per_atom": 0.23, "unenhanced_sommerfeld_coefficient_mJ_per_K2_per_mol_of_atoms": 0.53, "density_g_per_cm3": 4.76, "volume_Å3_per_atom": 13.13, "magnetic_order": "antiferromagnetic", "kind_of_order_is_decided_in_this_method": true, "net_moment_μB_per_formula_unit": 0.0, "dimensions_of_bonding": 3, "is_polar": false, "nearest_neighbours_Å": {"Mn–P": 2.28, "Al–P": 2.55}, "neighbours": {"Mn": "4 P (1 at 2.28, 1 at 2.32 and 2 at 2.34 Å), 5 Al (1 at 2.68, 2 at 2.76 and 2 at 2.82 Å) and 2 Mn at 2.92 Å", "Al": "5 P (2 at 2.55, 2 at 2.57 and 1 at 2.99 Å), 5 Mn (1 at 2.68, 2 at 2.76 and 2 at 2.82 Å) and 2 Al at 2.86 Å", "P": "4 Mn (1 at 2.28, 1 at 2.32 and 2 at 2.34 Å) and 5 Al (2 at 2.55, 2 at 2.57 and 1 at 2.99 Å)"}, "lowest_mixture_of_other_formulas": [{"formula": "AlP", "space_group": "F-43m", "share_of_atoms": 0.444, "formation_energy_eV_per_atom": -0.746, "structure_is_from": "the Materials Project"}, {"formula": "Mn2P", "space_group": "Pnma", "share_of_atoms": 0.333, "formation_energy_eV_per_atom": -0.553, "structure_is_by_analogy": true}, {"formula": "MnAl", "space_group": "P4/mmm", "share_of_atoms": 0.222, "formation_energy_eV_per_atom": -0.324, "structure_is_from": "the Materials Project"}], "energy_above_that_mixture_meV_per_atom": 217}, "notes_on_the_results": {"notes": ["The crystal's relaxation moved far from the starting structure.", "Through its 4 P, Mn shares edges with 2 Mn and 6 Al, and corners with 8 Mn (Mn–P–Mn 91 to 131°) and 8 Al. Through its 5 P, Al shares edges with 6 Mn and 6 Al, and corners with 8 Mn and 8 Al (Al–P–Al 139°).", "The formation energy is relative to antiferromagnetic δ-Mn (lower in r²SCAN than its usual form), fcc Al and black P (measured enthalpies usually start from red P or else from white P, which lies higher).", "The Mn₂P in the mixture lies 18 meV per atom below a measured form, which is in space group P-62m (COD 1539073).", "It has no gap, as the valence and conduction bands overlap, by at least 0.67 eV."]}, "run_times": {"relaxation_and_ground_state": ["The learned potential PET-OMat, first guess at the structure, which DFT may not use (12 atoms): 11 s on 4 vCPUs (AMD EPYC).", "r²SCAN single point, 3 runs (12 atoms): from 8 s (60 k-points, spin-polarised) to 12 s (320 k-points, light settings) on 4 vCPUs, summing to 29 s.", "r²SCAN single point, 46 runs (spin-polarised): from 5 s (12 atoms, 280 k-points, light settings) to 33 s (12 atoms, 320 k-points, light settings) on 16 vCPUs, summing to 10 min.", "r²SCAN relaxation, 11 runs (spin-polarised): from 11 s (12 atoms, 240 k-points, 8 steps) to 65 s (24 atoms, 120 k-points, 12 steps) on 16 vCPUs (AMD EPYC), summing to 5.1 min.", "r²SCAN single point, 2 runs (12 atoms, 320 k-points, spin-polarised, light settings): 80 s to 1.9 min each on 16 vCPUs (AMD EPYC).", "r²SCAN single point with band energies, 4 runs (12 atoms, 616 k-points, spin-polarised): from 17 s (bands at 21 k-points) to 36 s (bands at 765 k-points) on 16 vCPUs (AMD EPYC), summing to 1.7 min.", "Together these used 5.4 vCPU-hours."]}}